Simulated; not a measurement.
{"capacitor": "A film of tetragonal (P4mm) BaTiO₃ (001), 17 cation planes thick, ending in TiO₂, at the polar bulk's lattice, between Au(001) electrodes", "model": "It's a periodic stack at 0 K, which starts as one domain with abrupt, coherent interfaces, though the search may move their outermost anions. One slab of the electrode joins the film's top to the next image's bottom, which shorts the capacitor. The cell's area is 15.7 Å², each plane has 1 of the film's cations, and the electrodes are strained onto it. All but three planes at each face of the film move sideways as one, so in its middle the octahedra can't tilt, nor the film polarise in its plane. Each electrode is centred on the fourfold axis of a simple perovskite's cell, and the stack is held to whatever symmetry it has.", "method": "Plane-wave PAW DFT in VASP 6.6.1 at 520 eV, with 6 irreducible k-points, Gaussian smearing of 0.15 eV and no spin. For each face the learned potential PET-MAD proposed structures, from the registries that keep a simple perovskite's fourfold axis, at one orientation of the electrode. Where it found several low ones, they were ranked by three DFT steps each, in a film of 9 cation planes whose middle was held as in the bulk. The whole stack's atoms and its third cell vector were then relaxed in r²SCAN+rVV10, with PET-MAD proposing the steps. Every other method is a single point on that structure. A barrier is the distance from the Fermi level to the film's band edge, extrapolated to its outermost cations along the straight line of the electrostatic potential at its middle's atoms, whose slope is the field. In a polar (001) fluorite that line is fitted with a tail from each face, which falls to 31% a plane, so its field is the one that the middle would have without the faces' distortions. r²SCAN+rVV10's edges are those of a crystal that repeats the film's middle, on a Γ-centred mesh and without spin–orbit coupling. Each other method's edges are those, moved by its difference from r²SCAN+rVV10 in the bulk. r²SCAN+rVV10, PBEsol, LDA and RPBE, whose gaps are too small, are each self-consistent in the whole stack, as is TASK, whose gap is wider. The values with HSE06's edges keep r²SCAN+rVV10's potential and Fermi level in the stack. Here HSE06 is also self-consistent in the whole stack, electrode included, on a coarser mesh of 3 irreducible k-points, of 4×4, with its exact exchange on 2×2. Its difference from r²SCAN+rVV10 on that mesh is added to r²SCAN+rVV10's values on the usual one. A hybrid isn't reliable in metals, so neither HSE06 value is a reference for the other. As a second code, Quantum ESPRESSO 7.5 repeats PBEsol on the same structure and k-points, with PseudoDojo's norm-conserving pseudopotentials at 84 Ry.", "known_errors": "These ideal interfaces miss our marks against measured ones, which are rough, oxidised and full of defects. Our 52 barriers with HSE06's edges are a mean of 0.6 eV (28%) off, counting three that we couldn't calculate as wholly wrong, and their changes between electrodes 0.47 eV (94%), with 71% of signs right. In GaN the Fermi level always came out too near the valence band, by up to 1.2 eV. In our own tests, HSE06 in the whole stack differed from its edges alone by a mean of 0.15 eV, and by up to 0.7 (25%). An electrode twice as thick moved two stacks' barriers by up to 0.07 eV (3%), and Quantum ESPRESSO matched VASP's PBEsol barriers to a mean of 0.01 eV (under 1%). Faces of nearly the same energy can have very different barriers, and the search can miss a lower one. Between HfO₂, Hf₀.₅Zr₀.₅O₂ and ZrO₂ on one electrode, beyond the usual shift between those films, 30% of the barriers differed by over 0.25 eV (14% of their mean), and the worst by 2.5 eV, which can reverse the change on switching. So such a difference may come from the face that was found, and not from the film or electrode.", "numerical_checks": "The relaxation took 17 DFT points, and left a largest force of 0.051 eV/Å. A single point with spin ended with no moment over 0.05 µB. A finer k-mesh moves PBEsol's barriers by up to 0.076 eV (4.2% of its gap), and the voltage across the film from -0.152 to -0.209 V (by 37%).", "doubts": ["Some of these results are doubtful; see the notes after them."], "the_film's_bulk": {"lattice": "stress-free", "atoms_in_its_cell": 5, "that_cell's_r²SCAN+rVV10_edges_A": [3.965, 3.965, 4.061], "angles_deg": [90.0, 90.0, 90.0], "gaps_eV": {"r²SCAN+rVV10": 2.23, "PBEsol": 1.83, "LDA": 1.78, "RPBE": 1.91, "TASK": 2.62, "HSE06": 3.33}, "the_polar_phase's_r²SCAN+rVV10_polarisation_across_the_film_uC_per_cm2": 34.4, "its_PBEsol_optical_permittivity": 5.65}, "the_electrodes": {"crystal": "fcc Au", "face": "Au(001)", "r²SCAN+rVV10_bulk_a_b_c_A": [4.112, 4.112, 4.112], "principal_strains_to_fit_the_film_percent": [-3.6, -3.6], "atomic_planes": 5, "atoms_in_its_first_plane": {"Au": 2}}, "barriers_on_the_coarser_mesh_eV": {"r²SCAN+rVV10": {"for_electrons": [-0.22, -0.35]}, "HSE06": {"for_electrons": [-0.23, -0.26]}}, "notes_on_the_results": {"doubts": ["In this stack, a finer k-mesh moves PBEsol's barriers by up to 0.076 eV (4.2% of its gap), and the voltage across the film from -0.152 to -0.209 V (by 37%).", "In this stack, in r²SCAN+rVV10 a band edge at a face is past the Fermi level, so carriers have spilled into the film and fill its middle. ", "The whole stack's exact exchange is on a halved mesh. "]}, "run_times": ["search for an interface's structure with the learned potential PET-MAD, 2 runs (28 atoms): 23 s each on 8 vCPUs (AMD EPYC).", "first relaxation of a capacitor with the learned potential PET-MAD, 3 runs (33 to 53 atoms): 10 to 15 s each on 8 vCPUs (AMD EPYC, Intel Xeon).", "PBEsol single points of a capacitor, and of a crystal that repeats its film's middle, in Quantum ESPRESSO (53 atoms): 625 s on 32 vCPUs (Intel Xeon)."]}